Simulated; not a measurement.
{"material": "amorphous B₇₄N₂₆ at 2.911 g/cm³", "nominal_atomic_percent": {"B": 74.0, "N": 26.0}, "how_its_cells_were_made": "Learned potentials (NEPs) cooled 6 melts of about 100 atoms (starting temperature 3700 to 4400 K) at 8.2 to 37 K/ps, at the stated density. Of several coolings of each, the amorphous one of lowest energy was annealed by the learned potential PET-MAD. The amorphous ones were 6 from NEP89. VASP, in r²SCAN+rVV10 without spin, then relaxed each glass's atoms at 0 K. Springs hindered gas molecules from forming while it was hot. The density is an input. So fast a quench leaves far more dangling bonds than a real film has, and the composition may really crystallise or unmix.", "cell": "Number 3 of 6. One cell's values scatter about the glass's.", "atoms_in_the_cell": {"B": 74, "N": 26}, "structure": {"method": "A learned potential's quench, last relaxed in r²SCAN+rVV10 by our DFT code.", "cubic_cell_side_angstrom": 8.724, "positions_angstrom": {"B": [[5.38, 2.17, 0.9], [5.94, 0.44, 7.31], [5.91, 7.17, 4.02], [3.46, 0.52, 2.52], [3.24, 2.12, 3.03], [5.48, 3.05, 3.66], [4.88, 4.58, 8.32], [8.36, 4.08, 5.18], [7.42, 6.49, 5.1], [6.39, 5.44, 8.24], [2.33, 2.24, 4.49], [6.56, 1.25, 1.71], [1.78, 3.03, 2.94], [0.51, 6.85, 3.54], [3.94, 5.52, 3.19], [4.47, 7.58, 4.9], [6.37, 3.22, 6.47], [3.83, 1.69, 1.39], [4.76, 0.49, 5.56], [4.1, 2.34, 4.5], [1.95, 4.15, 4.23], [7.74, 4.37, 0.59], [5.91, 6.49, 0.76], [5.99, 4.52, 4.38], [6.72, 1.87, 7.41], [5.01, 0.24, 1.73], [5.54, 1.46, 4.4], [2.31, 7.27, 2.83], [0.51, 7.0, 5.29], [1.78, 3.22, 5.96], [5.55, 6.89, 5.83], [0.08, 1.66, 5.11], [3.61, 0.66, 6.77], [4.52, 3.12, 2.16], [1.61, 8.51, 5.27], [6.21, 3.02, 2.12], [3.19, 6.36, 5.08], [4.5, 8.47, 7.94], [6.09, 7.66, 8.05], [3.45, 6.5, 0.76], [6.12, 0.36, 3.16], [0.79, 4.62, 0.12], [4.2, 1.49, 8.28], [3.58, 2.74, 7.55], [0.61, 7.15, 8.29], [8.26, 2.75, 7.39], [2.41, 4.18, 0.5], [0.22, 5.77, 1.41], [1.99, 8.71, 0.76], [5.32, 2.87, 8.1], [0.97, 0.68, 3.05], [8.05, 4.51, 3.22], [4.57, 0.0, 3.69], [7.43, 8.37, 3.99], [7.43, 0.33, 8.22], [6.67, 6.44, 6.85], [1.13, 0.89, 7.39], [2.85, 7.66, 7.32], [6.82, 1.98, 3.33], [2.69, 2.3, 0.27], [7.82, 5.21, 7.33], [4.04, 3.78, 5.35], [6.19, 5.55, 2.09], [8.28, 2.69, 3.68], [6.42, 1.15, 5.83], [8.27, 8.2, 1.6], [5.26, 5.33, 6.76], [3.48, 5.17, 7.22], [0.24, 1.94, 0.99], [1.24, 5.81, 6.28], [8.5, 8.24, 6.08], [4.85, 7.69, 0.65], [2.95, 3.28, 1.77], [1.92, 7.15, 4.42]], "N": [[2.21, 7.47, 8.69], [7.42, 5.04, 4.51], [7.79, 0.74, 0.94], [3.49, 5.13, 0.03], [1.07, 4.47, 5.42], [2.21, 0.12, 6.62], [2.74, 6.27, 6.56], [1.33, 1.01, 4.47], [0.5, 5.68, 7.63], [5.43, 4.22, 5.77], [8.7, 8.48, 7.52], [8.69, 7.09, 0.87], [8.57, 8.22, 3.04], [3.33, 4.87, 4.38], [3.1, 3.73, 6.59], [1.47, 1.27, 0.16], [5.47, 5.72, 3.37], [0.68, 2.13, 6.57], [7.72, 3.9, 6.57], [0.59, 2.1, 2.49], [3.16, 6.31, 2.23], [2.06, 8.61, 2.21], [7.71, 0.47, 5.3], [0.21, 5.62, 2.78], [7.02, 4.3, 1.92], [8.57, 3.22, 0.11]]}}, "density": {"method": "It's an input.", "g_per_cm3": 2.91}, "pressure": {"method": "The static pressure at that density, in r²SCAN+rVV10 by our DFT code.", "known_error": "It was within 1.5 GPa of VASP's in 19 films. It depends on the quench, and isn't a prediction of a deposited film's stress.", "gpa": 8.1}, "thermal_conductivity": {"method": "Calculated by the harmonic theory of Allen and Feldman, in r²SCAN+rVV10 without spin, by our plane-wave PAW DFT code. That relaxed the cell's atoms again at its volume, to 0.003 eV/Å, and found its force constants by perturbation theory, at 500 eV and the k-point (¼, ¼, ¼). They were interpolated to 4×4×4 wavevectors. The long-ranged forces of the Born charges are left out in this cell, and the levels there are smeared by 0.05 eV. A mode's diffusivity sums its couplings to the others by the heat flux, and we gave that sum's delta function a Gaussian's standard deviation of 2.4 meV, which is four spacings of the lower half of the modes. The modes have Bose–Einstein statistics, and the structure is frozen at every temperature. Anharmonicity, the long free paths of sound waves, any electrons' heat and a film's interfaces are left out.", "known_error": "It failed its check, and can read far too low. For 17 films of silicon nitride, silicon and carbon at room temperature, it gave a median 0.7 of the measured value, and 0.4 to 1.0 for eight in ten. It told them apart no better than one constant does. Hydrogenated silicon came out at a third of the measured value, and a bulk diamond-like carbon at under a tenth. Three carbon films read 0.8 to 1.5 at room temperature, and 0.4 to 0.9 at 100 K.", "cautions": ["Some of these results are doubtful; see the notes after them."], "at_300_k_w_per_m_k": 2.12, "along_x_y_and_z_at_300_k_w_per_m_k": [2.05, 1.92, 2.39], "by_temperature_w_per_m_k": {"100 K": 0.508, "150 K": 0.967, "200 K": 1.42, "250 K": 1.8, "300 K": 2.12, "400 K": 2.56, "500 K": 2.84, "600 K": 3.02}, "notes_on_the_results": {"cautions": ["In this cell, halving or doubling the Gaussian changes the value at 300 K by 13%.", "In this cell, halving or doubling the Gaussian changes the value at 100 K by 38%.", "Its response to a field was very uneven, or off by over 10% by the program's estimate, so it was run again without the field."]}}, "run_times": ["r²SCAN+rVV10 relaxation, perturbation theory with a field and Allen–Feldman sums in our DFT code (100 atoms): 391 s on 16 vCPUs (AMD EPYC).", "r²SCAN+rVV10 relaxation, perturbation theory and Allen–Feldman sums in our DFT code (100 atoms): 213 s on 16 vCPUs (AMD EPYC)."]}